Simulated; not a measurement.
{"formula": "Ag2CuRhO4", "space_group": "P2/m", "property": "orbital make-up of the electronic states", "method": {"name": "r²SCAN+U (U = 3 eV on Cu), with Löwdin's projections of the states", "program": "our DFT code", "known_error": "In our tests on eleven compounds of Cr to Ni, VASP's U, which acts on other orbitals than our DFT code's, gave the d states 1 to 9 points more of the valence edge, in one made the lowest empty state another band's, and moved the d states' centre up by up to 0.4 eV and the anion's p down by up to 0.6 in the five where those were compared, while another choice of orbitals often changes a share by 10 to 60% of itself."}, "notes": ["Our DFT code projects the states on free atoms' orbitals, made orthogonal by Löwdin's method, and our own script averages over energy, so counts and shares are approximate.", "A shell's centre is the mean energy of the middle 80% of its filled states, over all its element's atoms, and its marks are the means around their 10% and 90% points. Its count includes its share of the bonds, so a formally empty shell has one too.", "What a shell has below the lowest energy that is counted, as in the 2s bands of N, O and F, is left out, so its count can be short.", "Energies are from the Fermi level, and states are counted down to −12 eV. A shell may have gaps between its marks, so its centre is a mean and needn't be a level. Weight in a distant band can pull a mark far out, and the centre too.", "The U lowers the filled states of the shell that it acts on and raises the empty ones, so these figures depend on its size.", "Densities of states are of both spins, and are converged to about 5%, except beside narrow peaks and in dips. Those at the Fermi level are averaged over about 0.1 eV, so beside a steep edge they take in its tail.", "The rest of the states lies in shells that aren't named, such as most elements' outer s, or in no orbital, as between the atoms. Most metals' empty p shells aren't projected on, so their neighbours' counts and shares take in part of that weight.", "The remaining notes are on the crystal's structure and ground state.", "r²SCAN+U can choose the wrong magnetic order, or give one to a crystal that really has none."], "caution": "The crystal's structure or ground state is in some doubt; see the notes after the results.", "values": {"filled_shells": {"Ag 4d": {"electrons_per_atom": 9.7, "centre_eV": -3.7, "lower_mark_eV": -5.3, "upper_mark_eV": -2.2}, "Cu 3d": {"electrons_per_atom": 9.2, "centre_eV": -3.86, "lower_mark_eV": -6.1, "upper_mark_eV": -1.9}, "Rh 4d": {"electrons_per_atom": 7.0, "centre_eV": -3.2, "lower_mark_eV": -6.9, "upper_mark_eV": -0.5}, "O 2p": {"electrons_per_atom": 5.0, "centre_eV": -4.21, "lower_mark_eV": -6.8, "upper_mark_eV": -1.1}}, "states_at_the_fermi_level_per_eV_per_atom": 0.35, "mean_states_per_eV_per_atom_in_ranges_from_the_fermi_level": {"−1.5 to 0 eV": 0.63, "−0.3 to 0 eV": 0.32, "0 to 0.3 eV": 0.32, "0 to 1.5 eV": 0.14}, "shares_at_the_fermi_level_percent": {"Rh 4d": 46, "O 2p": 41, "Ag 4d": 5, "Cu 3d": 4, "the rest": 5}, "states_at_the_fermi_level_per_eV_per_atom_of_its_element": {"Ag 4d": 0.066, "Cu 3d": 0.1, "Rh 4d": 1.28, "O 2p": 0.29}}, "structure": {"cell": {"a": 5.439, "b": 2.992, "c": 6.519, "beta": 108.62}, "sites": [["Ag", "1a", 0, 0, 0], ["Ag", "1e", 0.5, 0.5, 0], ["Cu", "1f", 0, 0.5, 0.5], ["Rh", "1g", 0.5, 0, 0.5], ["O", "2m", 0.1135, 0, 0.349], ["O", "2n", 0.4485, 0.5, 0.6784]], "relaxed_in": "r²SCAN+U (U = 3 eV on Cu)", "starting_structure": "a calculated one, made by putting other elements into a structure from the Materials Project or the Crystallography Open Database and relaxing it with the learned potential PET-OMat"}, "ground_state": {"method": "r²SCAN+U", "program": "our DFT code", "energy_above_hull_meV_per_atom": 0, "magnetic_order": "ferrimagnetic", "kind_of_order_is_decided_in_this_method": false}, "notes_on_the_results": {"notes": ["Within 1.5 eV of the Fermi level the density of states, per eV and atom and averaged over about 0.1 eV, is highest (0.88) at −1.30 eV. Within 1.5 eV of the Fermi level it is lowest (0.003) at +0.70 eV.", "The remaining notes are on the crystal's structure and ground state.", "The magnetic order is undecided, since the lowest states are too close to rank with confidence.", "The electrons with a U may settle in several states, and this is the lowest that a search found in this cell.", "The crystal comes out as a metal with its U, which suits insulators: a U favours moments, and an order of charges or orbitals that would open a gap can be missed.", "The ground state leaves out spin–orbit coupling, which is strong on Rh, and can change or remove the moments, and with them the order and any gap."]}, "run_times": {"this_property": ["Our DFT code, r²SCAN+U single point with density of states (8 atoms, 504 k-points, 3,146-point k-mesh for the density of states, spin-polarised): 68 s on 16 vCPUs (AMD EPYC)."]}}